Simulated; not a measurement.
{"formula": "As2Te3", "space_group": "P2_1/m", "property": "Seebeck coefficient against doping and temperature", "of": {"carriers": "electrons"}, "method": {"name": "Boltzmann equation at a constant relaxation time, on r²SCAN's bands with spin–orbit coupling and without rVV10", "program": "The DFT code and BoltzTraP2 26.3.1", "known_error": "In our tests on 18 doped crystals with gaps under 1 eV in r²SCAN, it missed 76 measured coefficients by 24 μV/K in the median, and nine in ten by under 100."}, "notes": ["BoltzTraP2 interpolated the bands from 620 k-points that symmetry leaves distinct, and misses further points near the edges by about 4 meV.", "The undoped values hang on the gap, and the coefficient above all on the assumption that electrons and holes have the same relaxation time. At 300 K they hold only for a perfect crystal, since a real one's defects can outnumber so few carriers.", "Each mass is that of one parabolic band with as many electrons and the same conductivity or Seebeck coefficient. Those are of the electrons alone, and count the undoped crystal's own among them.", "The values without an axis are for grains of all orientations side by side. In so low a symmetry the axes are the conductivity's principal ones, which are found anew at each doping and temperature.", "While one sign of carrier conducts, the coefficient depends on how the relaxation time changes with energy, and not on its length. The second set of values has scattering in proportion to the density of states, which in doped crystals missed measurements by more, nearly always falling short, and sometimes had the wrong sign.", "Doping only moves the Fermi level in the static crystal's bands, which is crude at 10²¹ per cm³. Phonon drag and polarons are left out, and whether the crystal can be so doped or so heated isn't calculated.", "The remaining notes are on the crystal's structure and ground state.", "A real form can lie above another if it is made at high pressure or temperature. DFT can also misrank two forms, as r²SCAN puts rutile above anatase, and hcp Co above bcc.", "With spin–orbit coupling a gap in r²SCAN+rVV10 is usually too narrow, so it needn't be nearer the real one than the gap without."], "caution": "Some of these results are doubtful; see the notes after them.", "values": {"net_doping_per_cm3": [1e+18, 1e+19, 1e+20, 1e+21], "seebeck_coefficient_microvolt_per_K": {"300 K": [-402, -222, -97, -40], "600 K": [-105, -298, -184, -71], "900 K": [-21, -87, -222, -100]}, "seebeck_coefficient_with_scattering_by_density_of_states_microvolt_per_K": {"300 K": [-284, -115, -10, 3], "600 K": [-135, -198, -69, 2], "900 K": [-54, -86, -112, -10]}, "seebeck_coefficient_by_axis_microvolt_per_K": {"best conducting": {"300 K": [-402, -224, -97, -39], "600 K": [-104, -299, -181, -69], "900 K": [-17, -86, -219, -97]}, "second": {"300 K": [-400, -219, -94, -39], "600 K": [-192, -312, -183, -67], "900 K": [-82, -141, -226, -93]}, "third": {"300 K": [-411, -232, -107, -47], "600 K": [54, -257, -200, -89], "900 K": [74, 12, -224, -126]}}, "conductivity_over_relaxation_time_1e18_per_ohm_m_s": {"300 K": [0.17, 1.6, 11, 54], "600 K": [0.54, 1.2, 8.4, 47], "900 K": [2.5, 2.6, 6.8, 41]}, "conductivity_over_relaxation_time_by_axis_1e18_per_ohm_m_s": {"best conducting": {"300 K": [0.25, 2.3, 15, 71], "600 K": [0.76, 1.6, 12, 63], "900 K": [3.5, 3.6, 9.4, 54]}, "second": {"300 K": [0.22, 2.0, 13, 65], "600 K": [0.57, 1.4, 10, 56], "900 K": [2.6, 2.8, 8.0, 47]}, "third": {"300 K": [0.06, 0.57, 4.1, 25], "600 K": [0.3, 0.47, 3.4, 23], "900 K": [1.5, 1.5, 3.0, 20]}}, "undoped_seebeck_coefficient_microvolt_per_K": {"300 K": -120, "600 K": -40, "900 K": -13}, "undoped_seebeck_coefficient_with_scattering_by_density_of_states_microvolt_per_K": {"300 K": -254, "600 K": -99, "900 K": -50}, "undoped_seebeck_coefficient_by_axis_microvolt_per_K": {"best conducting": {"300 K": -89, "600 K": -35, "900 K": -9}, "second": {"300 K": -306, "600 K": -136, "900 K": -74}, "third": {"300 K": 147, "600 K": 111, "900 K": 81}}, "undoped_conductivity_over_relaxation_time_1e18_per_ohm_m_s": {"300 K": 0.01, "600 K": 0.52, "900 K": 2.5}, "undoped_conductivity_over_relaxation_time_by_axis_1e18_per_ohm_m_s": {"best conducting": {"300 K": 0.015, "600 K": 0.73, "900 K": 3.5}, "second": {"300 K": 0.011, "600 K": 0.53, "900 K": 2.6}, "third": {"300 K": 0.0056, "600 K": 0.31, "900 K": 1.5}}, "undoped_carriers_of_each_sign_per_cm3": {"300 K": 3.5e+16, "600 K": 2.8e+18, "900 K": 1.9e+19}, "fermi_level_above_the_conduction_band_bottom_eV": {"300 K": [-0.04, 0.02, 0.12, 0.3], "600 K": [-0.12, -0.06, 0.08, 0.28], "900 K": [-0.13, -0.11, 0.01, 0.25]}, "conductivity_mass_in_electron_masses": {"300 K": [0.16, 0.17, 0.26, 0.53], "600 K": [0.27, 0.28, 0.34, 0.6], "900 K": [0.4, 0.41, 0.44, 0.69]}, "seebeck_mass_in_electron_masses": {"300 K": [0.5, 0.54, 0.75, 1.3], "600 K": [0.76, 0.78, 0.91, 1.2], "900 K": [0.98, 0.99, 1.0, 1.2]}, "highest_power_factor_over_relaxation_time_1e10_W_per_m_K2_s": {"300 K": 11, "600 K": 32, "900 K": 49}, "doping_at_that_power_factor_per_cm3": {"300 K": 6e+20, "600 K": 3e+20, "900 K": 4e+20}, "seebeck_coefficient_at_that_power_factor_microvolt_per_K": {"300 K": -57, "600 K": -122, "900 K": -151}, "with_a_coefficient_of_at_least_100_microvolt_per_K": {"highest_power_factor_over_relaxation_time_1e10_W_per_m_K2_s": {"300 K": 10}, "doping_at_that_power_factor_per_cm3": {"300 K": 5e+19}, "seebeck_coefficient_at_that_power_factor_microvolt_per_K": {"300 K": -122}}, "gap_of_these_bands_eV": 0.28}, "structure": {"cell": {"a": 7.008, "b": 16.234, "c": 10.328, "beta": 103.06}, "sites": [["As", "2e", 0.386, 0.25, 0.2093], ["As", "2e", 0.6016, 0.25, 0.8171], ["As", "4f", 0.1007, 0.1293, 0.821], ["As", "4f", 0.1053, 0.6209, 0.8076], ["As", "4f", 0.4005, 0.5091, 0.177], ["Te", "2a", 0, 0, 0], ["Te", "2e", 0.208, 0.25, 0.6577], ["Te", "2e", 0.7707, 0.25, 0.3475], ["Te", "2e", 0.9923, 0.25, 0.9927], ["Te", "4f", 0.2181, 0.0007, 0.6581], ["Te", "4f", 0.2716, 0.1243, 0.3479], ["Te", "4f", 0.2895, 0.6249, 0.342], ["Te", "4f", 0.4941, 0.1256, 0.993]], "relaxed_in": "r²SCAN+rVV10", "starting_structure": "a calculated one from the Materials Project"}, "ground_state": {"method": "r²SCAN+rVV10", "program": "dft", "energy_above_hull_meV_per_atom": 16, "magnetic_order": "none"}, "notes_on_the_results": {"notes": ["The undoped crystal's own electrons and holes change the coefficient by 10 μV/K or more up to 10¹⁹ per cm³ at 600 K and up to 10²⁰ at 900 K, and the second set's often at heavier doping and lower temperature too. Those values hang on the gap, and on giving electrons and holes the same relaxation time. r²SCAN usually makes a gap too narrow. In the DFT code and without spin–orbit coupling, HSE06 gives these bands a gap of 0.62 eV.", "The bands have a gap of 0.28 eV, against a gap of 0.41 eV without spin–orbit coupling.", "Within 0.3 eV of their bottom, the conduction bands have minima at Γ (one valley), at a point near k = (0.1, 0.37, −0.42) (4 valleys, 0.02 eV higher), at a point near k = (0.2, 0, 0.33) (2 valleys, 0.05 eV higher), at a point near k = (0.35, 0.46, −0.11) (2 valleys, 0.14 eV higher) and further off at other points. Here k is in the reciprocal axes of the conventional cell. Valleys with a barrier of under 15 meV between them count as one.", "The highest power factor is sought among the dopings of 10¹⁷ to 10²¹ per cm³ that give the coefficient the carriers' own sign, and leave the Fermi level within 0.5 eV of the gap. At 300 K its coefficient is under 100 μV/K in size, so the carriers' own conduction of heat would leave a poor thermoelectric.", "The remaining notes are on the crystal's structure and ground state.", "The crystal lies 16 meV per atom above another structure of this formula, a measured one (COD 9017478) in space group C2/m, whose strongest bonds, judged by their lengths, form chains.", "The ground state's band edges weren't searched for again with spin–orbit coupling, so its gap with that may be too wide.", "In r²SCAN+rVV10, a gap as narrow as this crystal's is often half the real one, or less."]}, "run_times": {"this_property": ["r²SCAN single point (40 atoms, 12 k-points): 56 s on 4 vCPUs (Intel Xeon 6975P-C).", "r²SCAN single point (40 atoms, 40 k-points): 37 s on 16 vCPUs (AMD EPYC).", "r²SCAN single point with band energies, 3 runs (40 atoms, 24 k-points): from 5 s (bands at 75 k-points) to 5 s (bands at 94 k-points) on one H100 GPU, summing to 15 s.", "r²SCAN single point with band energies (40 atoms, 24 k-points, bands at 34 k-points): 1.8 min on 4 vCPUs (AMD EPYC 9R45).", "r²SCAN+SOC single point with band energies, 12 runs (40 atoms, 24 k-points): from 2.5 min (bands at 17 k-points) to 7.8 min (bands at 58 k-points) on 16 vCPUs, summing to 72 min.", "BoltzTraP2, band interpolation and Boltzmann transport (40 atoms, 32 bands, 620 irreducible k-points): 14 s on 4 vCPUs (AMD EPYC).", "BoltzTraP2, band interpolation and search for valleys (40 atoms, 32 bands, 620 irreducible k-points): 8 s on 4 vCPUs (AMD EPYC).", "Together these used 20 vCPU-hours and 15 s of an H100."]}}